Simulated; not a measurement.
{"formula": "MnCr2IrO8", "space_group": "Cmmm", "property": "electric field gradients and quadrupole couplings", "method": {"name": "r²SCAN+U (U = 1.7 eV on Mn and 1 eV on Cr)", "program": "dft", "known_error": "These runs use the DFT code's usual PAW data, as the ground state did."}, "notes": ["The gradients are for atoms at rest. Vzz is the tensor's principal value of largest size. A coupling is the size of eQVzz/h, for the isotope's tabulated quadrupole moment Q (Stone, IAEA, INDC(NDS)-0833, 2021). A site's number counts its element's sites in the structure's order.", "Spin–orbit coupling is left out, which can move the gradients at and beside Ir. In our tests it moved some heavy elements' by next to nothing, and Bi's in Bi₂Se₃ by over half.", "The gradients are those of the magnetic state, whose order, uneven filling of the orbitals or slight distortion can give a site a gradient or an asymmetry that the structure's symmetry forbids. Where it makes a site's atoms differ, the largest is given. An NQR line leaves out the hyperfine field of that order, which would split it.", "The gradient at Ir depends on how its open d shell is filled, which spin–orbit coupling, left out here, can change. In our tests on four salts of Fe with nearly degenerate d orbitals, the splittings were mostly 1.6 to 3 times too large.", "The remaining notes are on the crystal's structure and ground state.", "The magnetic orders were compared without spin–orbit coupling, which is strong on Ir, and can change which is lowest.", "r²SCAN+U can choose the wrong magnetic order, or give one to a crystal that really has none."], "caution": "Some of these results are doubtful; see the notes after them.", "values": {"sites": {"Mn": {"Vzz_1e21_V_per_m2": 3.1, "asymmetry": 0.93, "isotope": "55Mn", "quadrupole_coupling_size_MHz": 24.7, "highest_NQR_line_MHz": 6.62}, "Cr": {"Vzz_1e21_V_per_m2": -4.34, "asymmetry": 0.25, "isotope": "53Cr", "quadrupole_coupling_size_MHz": 15.7, "highest_NQR_line_MHz": 7.96}, "Ir": {"Vzz_1e21_V_per_m2": 15.4, "asymmetry": 0.42, "Vzz_axis": "along a (towards a neighbouring O)", "isotope": "191Ir", "quadrupole_coupling_size_MHz": 304, "highest_NQR_line_MHz": 157}, "O1": {"Vzz_1e21_V_per_m2": 5.82, "asymmetry": 0.93, "isotope": "17O", "quadrupole_coupling_size_MHz": 3.6, "highest_NQR_line_MHz": 0.963}, "O2": {"Vzz_1e21_V_per_m2": 5.87, "asymmetry": 0.39, "isotope": "17O", "quadrupole_coupling_size_MHz": 3.63, "highest_NQR_line_MHz": 1.06}, "O3": {"Vzz_1e21_V_per_m2": -7.46, "asymmetry": 0.39, "isotope": "17O", "quadrupole_coupling_size_MHz": 4.62, "highest_NQR_line_MHz": 1.35}}}, "structure": {"cell": {"a": 6.286, "b": 6.317, "c": 5.942}, "sites": [["Mn", "2a", 0, 0, 0], ["Cr", "4l", 0, 0.5, 0.2454], ["Ir", "2d", 0, 0, 0.5], ["O", "4g", 0.3035, 0, 0], ["O", "4h", 0.3072, 0, 0.5], ["O", "8n", 0, 0.1948, 0.2434]], "relaxed_in": "r²SCAN+U (U = 1.7 eV on Mn and 1 eV on Cr)", "starting_structure": "a calculated one from the Alexandria database"}, "ground_state": {"method": "r²SCAN+U", "program": "dft", "energy_above_hull_meV_per_atom": 5, "magnetic_order": "ferrimagnetic", "kind_of_order_is_decided_in_this_method": false}, "notes_on_the_results": {"notes": ["By Löwdin's projections in the DFT code, Ir's d orbitals hold 6.82 electrons, and dxy + dx²−y² − (dxz + dyz)/2 − dz² is +0.33, with z along the axis of Vzz. These counts move charge from anions to cations, so they compare only between sites with like neighbours, and to about 0.03 electron. A positive imbalance makes Vzz more positive, but uneven p orbitals, which aren't counted, often outweigh it.", "The gradient at Ir is less sure than the known error says.", "At Mn, Cr, O1, O2 and O3, a coarser mesh of k-points may change the gradient by up to a quarter, or by 0.04 × 10²¹ V/m² where it is small.", "Where the asymmetry is near 1, Vzz's sign and axis say little.", "The remaining notes are on the crystal's structure and ground state.", "The magnetic order is undecided, since the lowest states are too close to rank with confidence.", "The electrons with a U may settle in several states, and this is the lowest that a search found in this cell.", "The crystal comes out as a metal with its U, which suits insulators: a U favours moments, and an order of charges or orbitals that would open a gap can be missed."]}, "run_times": {"this_property": ["r²SCAN+U single point with electric field gradients (12 atoms, 1,568 k-points, spin-polarised): 78 s on 16 vCPUs (Intel Xeon).", "r²SCAN+U single point with electric field gradients on a coarser k-mesh as a check (12 atoms, 720 k-points, spin-polarised): 61 s on 4 vCPUs (Intel Xeon).", "r²SCAN+U single point (12 atoms, 720 k-points, spin-polarised): 45 s on 16 vCPUs (AMD EPYC).", "Together these used 37 vCPU-minutes."]}}